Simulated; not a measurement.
{"formula": "Ag2SnSbSe4", "space_group": "I4/mmm", "property": "optical response and colour of a metal", "method": {"name": "r²SCAN+rVV10", "program": "dft", "known_error": "In our tests on 21 metals, its reflectance near 633 nm missed the measured one by 4 percentage points in the median, but by 19 to 28 in copper, TiN and AuAl₂, and in an earlier test by 38 in VN."}, "notes": ["The spectrum is that of independent particles, without local fields or spin–orbit coupling. The free electrons' damping isn't calculated, but taken as 0.1 eV. The transitions between bands are smeared by 0.1 eV, and their lifetimes, which would smooth peaks and dips, are left out.", "A reflectance is a flat surface's at normal incidence, and the colour is that of its mirror reflection in daylight. They and ε are means over polarisations. The film is free-standing and has that mean ε, and the sunlight is AM1.5G. The sphere is far smaller than the wavelength, and a value for a range is a mean over photon energy.", "r²SCAN+rVV10 puts the filled d bands of Ag too high, so any transitions from them begin too low, in a true metal by some tenths of an eV.", "The lowest plasmon is taken as the first energy at which ε₁ rises through zero with an ε₂ under 2, or under 5 if that zero is sharp. The strongest peak of energy loss can lie far higher. Over 8 eV ε₁ often grazes zero, so the plasmon can be many eV wide, and another zero could have counted. Its energy hasn't been tested against measurement."], "structure": {"cell": {"a": 5.713, "c": 11.324}, "sites": [["Ag", "4d", 0, 0.5, 0.25], ["Sn", "2a", 0, 0, 0], ["Sb", "2b", 0, 0, 0.5], ["Se", "4c", 0, 0.5, 0], ["Se", "4e", 0, 0, 0.2525]], "relaxed_in": "r²SCAN+rVV10", "starting_structure": "a calculated one from the Alexandria database"}, "values": {"unscreened_plasma_energy_of_free_electrons_eV": 3.9, "least_unscreened_plasma_energy_over_polarisations_eV": 3.78, "polarisation_of_plasmon_and_onset": "none, as they are those of the mean ε", "lowest_plasmon_eV": 16.21, "interband_onset_eV": null, "reflectance_percent": {"450 nm": 53, "550 nm": 56, "633 nm": 58, "650 nm": 59}, "permittivity_at_633_nm": {"ε1": -5.0, "ε2": 19}, "interband_ε2": {"0.5 eV": 60, "0.75 eV": 36, "1 eV": 30, "1.25 eV": 28, "1.5 eV": 26, "2 eV": 19, "3 eV": 8.5, "5 eV": 6.7}, "plasmonic_quality_−ε1/ε2_at_633_nm": 0.26, "colour_CIELAB": {"L*": 80, "a*": -1, "b*": 4, "C*": 4}, "sunlight_absorbed_by_an_opaque_piece_percent": 40, "daylight_through_a_10_nm_film_percent": 26, "width_of_hyperbolic_range_eV": 0.0, "absorption_of_a_small_sphere_in_water_um2_per_um3": {"400 to 700 nm": 21, "700 to 1350 nm": 5.3}, "mean_interband_ε2_from_800_to_2500_nm": 34}, "ground_state": {"method": "r²SCAN+rVV10", "program": "dft", "energy_above_hull_meV_per_atom": 67, "magnetic_order": "none"}, "notes_on_the_results": {"notes": ["The free electrons' plasma energy is 3.90 eV (4.0 across c and 3.8 along c). The mean ε₁ first rises through zero at 3.51 eV, but with an ε₂ of 8.3 that is too damped to count as a plasmon. The lowest zero that is sharp, or has little loss, is the plasmon at 16.21 eV.", "Up to 8 eV, the mean ε₂ of the transitions between bands has a local peak of 11 at 4.2 eV. It is already over 1 at 0.3 eV, the lowest energy that is looked at, so no onset is given. A clear window, in which it stays under 1 just above the plasmon, is looked for only where the plasmon lies under 5 eV.", "At 633 nm, depending on the polarisation, it reflects 56% across c and 63% along c, a contrast of 7 points.", "Between 0.5 and 5 eV, a small sphere of it in water absorbs with its most prominent peak at 3.17 eV, where its cross-section for each volume is 40 μm² per μm³ and ε is −1.2 + 6.5i. By 5 eV that cross-section has risen further, to 79. The sphere's plasmon needs ε₁ near −3.5 and a small ε₂.", "From 7.42 eV to 7.98 eV, ε₁ is negative for one polarisation and positive for another, and that is the widest of several such stretches. But to count as hyperbolic it has to be larger in size than ε₂ in both, and no such range is 0.05 eV wide. Within that stretch it comes nearest at 7.76 eV, where ε is 0.57 + 4.0i across c and −0.73 + 4.7i along c.", "The remaining notes are on the crystal's structure and ground state.", "The crystal's relaxation began in space group Pmn2_1 with 16 atoms in the primitive cell, and ended within 0.03 Å of the higher symmetry of space group I4/mmm."]}, "run_times": {"this_property": ["r²SCAN+rVV10 single point with independent-particle optics (8 atoms, 392 k-points, 196-point k-mesh for the optics, 119 bands, k·p interpolation between the k-points): 60 s on 4 vCPUs (AMD EPYC)."]}}